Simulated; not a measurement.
{"formula": "CsKZn2Sb2", "space_group": "P-3m1", "property": "refractive index and optical absorption", "method": {"name": "r²SCAN+rVV10 by independent particles, moved to HSE06's gap, without excitons, local fields, phonons or spin–orbit coupling", "program": "dft", "known_error": "In our tests on 54 crystals with direct gaps over 1.2 eV, it missed the refractive index measured below the gap by 3% on average, while Abbe numbers were about a quarter too high, and absorption near the edge was often only half the measured."}, "notes": ["If p, d or f levels of Sb form a band edge, spin–orbit coupling mixes them, which can shrink the spread between polarisations.", "The onsets share the error of HSE06's gap. In our tests on 150 semiconductors to which it gave 1 to 4 eV, HSE06 missed the measured gap by 0.3 eV on average, and was up to about 1 eV too narrow in ionic ones.", "The remaining notes are on the crystal's structure and ground state.", "Without spin–orbit coupling, a narrow gap in r²SCAN+rVV10 of a compound of Sb, Te, Hg or Tl can be too wide as well as too narrow.", "With spin–orbit coupling a gap in r²SCAN+rVV10 is usually too narrow, so it needn't be nearer the real one than the gap without."], "caution": "Some of these results are doubtful; see the notes after them.", "values": {"refractive_index_at_long_wavelengths": 2.94, "electronic_permittivity": 8.85, "refractive_index_at_589_nm": 3.63, "refractive_index_at_589_nm_by_polarisation": {"across c": 4.13, "along c": 2.63}, "birefringence_at_long_wavelengths": 0.971, "birefringence_at_589_nm": 1.503, "abbe_number": null, "onset_of_direct_absorption_at_1_per_μm_eV": 1.34, "onset_above_band_gap_eV": 0.05, "onset_of_direct_absorption_at_10_per_μm_eV": 1.61, "direct_absorption_at_589_nm_per_μm": 15, "efficiency_of_an_ideal_solar_cell_0.5_μm_thick_by_direct_absorption_percent": 31.6}, "structure": {"cell": {"a": 4.526, "c": 11.167}, "sites": [["Cs", "1a", 0, 0, 0], ["K", "1b", 0, 0, 0.5], ["Zn", "2d", "1/3", "2/3", 0.2705], ["Sb", "2d", "1/3", "2/3", 0.7325]], "relaxed_in": "r²SCAN+rVV10", "starting_structure": "a calculated one from the Alexandria database"}, "ground_state": {"method": "r²SCAN+rVV10", "program": "dft", "energy_above_hull_meV_per_atom": 0, "magnetic_order": "none"}, "notes_on_the_results": {"notes": ["Every transition is moved up by 0.33 eV, which makes the least direct gap 1.31 eV, as in HSE06. The band gap in HSE06 is 1.29 eV, and without phonons nothing is absorbed between the two.", "The transition across r²SCAN+rVV10's least direct gap, at Γ, is allowed: its Kane energy 2|p|²/m is 10.18 eV, as a mean over polarisations (15 across c and 0.00 along c). That is summed over the 2 transitions within about 0.03 eV of the lowest.", "Some polarisation reaches 1 per μm at 1.32 eV, and at 2.12 eV all of them do, a spread of 0.80 eV. By axis, it is first reached at 1.32 eV across c and 2.12 eV along c.", "Up to 8 eV, the mean ε₂, smoothed by 0.1 eV, has peaks of 13 at 3.5 eV and 5.3 at 5.8 eV.", "Light of 589 nm lies above the direct gap, so the index there is the real part of a complex one, which we haven't tested and which can change fast with the wavelength. The mean index rises by 0.0531 from 656 to 486 nm, for an Abbe number of 49.4, which doesn't count, since the crystal absorbs at or near those wavelengths.", "The mean indices, the absorption, its onsets and the efficiency are from n and k averaged over the three principal polarisations, whose permittivities are the eigenvalues of the complex tensor. The electronic permittivity is the mean of those eigenvalues in the static limit, and so needn't be the mean index squared. At 589 nm the three polarisations have indices of 2.63, 4.13 and 4.13, and coefficients 4πk/λ of 0.75, 23 and 23 per μm. Where the polarisations differ much, a real film or powder can be far from their mean, depending on its grains' size and orientation.", "Sunlight (AM1.5G) offers 36.1 mA/cm² above the band gap of 1.29 eV, of which a film 500 nm thick on a mirror, with no reflection at its front, absorbs 34.6. With only the radiative loss of a perfect absorber with that gap, a film's efficiency would be 31.6%.", "Spin–orbit coupling, which is left out, narrows the least direct gap by 0.22 eV, and may move the onsets by as much."]}, "run_times": {"this_property": ["HSE06 single point (6 atoms, 72 k-points): 13 s on 16 vCPUs (Intel Xeon).", "r²SCAN+rVV10 single point with independent-particle optics (6 atoms, 243 k-points, 71 bands, k·p interpolation between the k-points): 57 s on 4 vCPUs (Intel Xeon).", "r²SCAN+rVV10 single point with independent-particle optics (6 atoms, 243 k-points, 1 k-point for the optics, 11 empty bands): 36 s on 4 vCPUs (Intel Xeon).", "Together these used 9.7 vCPU-minutes."]}}